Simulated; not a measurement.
{"formula": "SrPt2GeSb", "space_group": "P2_1/m", "property": "Bader charges", "method": {"name": "r²SCAN, with Bader's analysis of the density", "program": "our DFT code", "known_error": "In our tests on over 100 crystals, our DFT code's and VASP's mean charges of an element differed by 0.01 e in the median, and by about 0.3 e at most, in perchlorates, where our DFT code's match a calculation with all the electrons."}, "notes": ["Sites are numbered by element in the order of the structure's list, and are given only where an element's atoms differ by 0.05 e or more.", "A Bader charge is not an oxidation state: in a salt it's usually smaller, and in an alloy it also counts how the atoms share the space.", "Our own script averages the atoms' charges, and gives any maximum of the density on a bond between two like atoms of a non-metal or metalloid to those atoms.", "Electrons between the atoms, as in an electride, count as an atom's unless the density has a maximum there.", "The values leave out spin–orbit coupling."], "structure": {"cell": {"a": 4.587, "b": 4.54, "c": 10.332, "beta": 91.96}, "sites": [["Sr", "2e", 0.2386, 0.25, 0.2608], ["Pt", "2e", 0.2593, 0.25, 0.6075], ["Pt", "2e", 0.8027, 0.25, 0.0035], ["Ge", "2e", 0.7522, 0.25, 0.4998], ["Sb", "2e", 0.2895, 0.25, 0.8672]], "relaxed_in": "r²SCAN", "starting_structure": "a calculated one from the Open Quantum Materials Database"}, "values": {"mean_charges_e": {"Sr": 1.44, "Pt": -1.03, "Ge": 0.29, "Sb": 0.34}, "charges_of_unlike_sites_e": {"Pt1": -1.19, "Pt2": -0.87}, "mean_basin_volumes_Å3": {"Sr": 18.3, "Pt": 24.6, "Ge": 17.2, "Sb": 22.8}}, "ground_state": {"method": "r²SCAN", "program": "our DFT code", "energy_above_hull_meV_per_atom": 0, "magnetic_order": "none"}, "run_times": {"this_property": ["Our DFT code, r²SCAN single point with Bader charges (10 atoms, 432 k-points): 17 s on 16 vCPUs (AMD EPYC)."]}}